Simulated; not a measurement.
{"formula": "Ti4MoCu3", "space_group": "P4/mmm", "property": "magnetic ground state among collinear orders", "method": {"name": "r²SCAN", "program": "dft", "known_error": "On metals with no moment on V to Ni or in an f shell in our tests, it told rightly whether a magnet has a net moment or is an antiferromagnet in 4 of 7, gave moments to 7 of 18 that have no magnetic order, and made weak magnets' moments several times too large. Its competing phases and elements may have used any of our builds. Put on one zero, their energies agreed within 0.13 meV per atom in nine of ten, but about one magnetic run in fifty ended in another state."}, "notes": ["The moments are spins alone, and a site's is that within a sphere whose radius is about 0.4 of its atom's shortest bond.", "A label such as Ti1 counts that element's sites, in the structure's order.", "r²SCAN can give a metal moments that are too large, or that the real one lacks, and can choose the wrong order."], "caution": "Some of these results are doubtful; see the notes after them.", "structure": {"cell": {"a": 3.136, "c": 12.013}, "sites": [["Ti", "2g", 0, 0, 0.1242], ["Ti", "2g", 0, 0, 0.3777], ["Mo", "1c", 0.5, 0.5, 0], ["Cu", "1d", 0.5, 0.5, 0.5], ["Cu", "2h", 0.5, 0.5, 0.2507]], "relaxed_in": "r²SCAN", "starting_structure": "a calculated one from the Alexandria database"}, "values": {"magnetic_order": "antiferromagnetic", "kind_of_order_is_decided_in_this_method": true, "net_moment_μB_per_formula_unit": 0.0, "site_moments_μB": {"Ti1": [0.09, -0.09], "Ti2": [0.73, -0.73], "Cu1": [0.1, -0.1], "Cu2": [0.07, -0.07]}, "list_of_orders": [{"order": "the ground state's order", "energy_meV_per_magnetic_atom": -5.7}, {"order": "parallel spins", "energy_meV_per_magnetic_atom": 0}, {"order": "spins opposed in none of the Ti2–Ti2 pairs at 2.94 Å and 1/4 at 3.14 Å", "energy_meV_per_magnetic_atom": 28}, {"order": "spins opposed in all of the Ti2–Ti2 pairs at 2.94 Å and none at 3.14 Å", "energy_meV_per_magnetic_atom": 41}]}, "ground_state": {"method": "r²SCAN", "program": "dft", "energy_above_hull_meV_per_atom": 45}, "notes_on_the_results": {"notes": ["By their coarse meshes of k-points, the list's energies can be several meV off.", "Spins are parallel out to 8.87 Å, and opposed in all of the Ti2–Ti2 pairs at 9.07 Å and in none at 9.34 Å. The spins form (001) layers 2.9 to 9.1 Å apart, two up and two down.", "This is the lowest state found from 14 collinear starts. The list's distances and energies, per magnetic atom, are from rougher runs with fewer k-points, on the structure relaxed from parallel spins. With the full k-points, and relaxed only where that promised a gain, this state lies 6.2 meV per magnetic atom below parallel spins. Relaxing this order promised next to no gain, so its structure is the one to which the parallel start relaxed. The list leaves out further states, from +47 up. The atoms that count as magnetic here are half of the Ti."]}}